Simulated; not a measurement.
{"formula": "LaNiBi2", "space_group": "P4/nmm", "property": "optical response and colour of a metal", "method": {"name": "r²SCAN+rVV10", "program": "dft", "known_error": "In our tests on 21 metals, its reflectance near 633 nm missed the measured one by 4 percentage points in the median, but by 19 to 28 in copper, TiN and AuAl₂, and in an earlier test by 38 in VN."}, "notes": ["The spectrum is that of independent particles, without local fields or spin–orbit coupling. The free electrons' damping isn't calculated, but taken as 0.1 eV. The transitions between bands are smeared by 0.1 eV, and their lifetimes, which would smooth peaks and dips, are left out.", "A reflectance is a flat surface's at normal incidence, and the colour is that of its mirror reflection in daylight. They and ε are means over polarisations. The film is free-standing and has that mean ε, and the sunlight is AM1.5G. The sphere is far smaller than the wavelength, and a value for a range is a mean over photon energy. The dip is the lowest clear local minimum from 390 to 750 nm, and its place is only rough.", "r²SCAN+rVV10 misplaces the f levels of La, so the transitions from or to them are unreliable.", "The lowest plasmon is taken as the first energy at which ε₁ rises through zero with an ε₂ under 2, or under 5 if that zero is sharp. The strongest peak of energy loss can lie far higher. Over 8 eV ε₁ often grazes zero, so the plasmon can be many eV wide, and another zero could have counted. Its energy hasn't been tested against measurement."], "values": {"unscreened_plasma_energy_of_free_electrons_eV": 4.02, "least_unscreened_plasma_energy_over_polarisations_eV": 2.23, "polarisation_of_plasmon_and_onset": "across c", "lowest_plasmon_eV": 13.7, "interband_onset_eV": null, "reflectance_percent": {"450 nm": 40, "550 nm": 52, "633 nm": 48, "650 nm": 47}, "permittivity_at_633_nm": {"ε1": 2.0, "ε2": 14}, "dip_in_reflectance": {"wavelength_nm": 460, "reflectance_percent": 39}, "interband_ε2": {"0.5 eV": 92, "0.75 eV": 38, "1 eV": 22, "1.25 eV": 13, "1.5 eV": 11, "2 eV": 15, "3 eV": 11, "5 eV": 9.5}, "colour_CIELAB": {"L*": 76, "a*": -2, "b*": 10, "C*": 10}, "sunlight_absorbed_by_an_opaque_piece_percent": 43, "daylight_through_a_10_nm_film_percent": 35, "width_of_hyperbolic_range_eV": 0.0, "absorption_of_a_small_sphere_in_water_um2_per_um3": {"400 to 700 nm": 19, "700 to 1350 nm": 6.9}, "mean_interband_ε2_from_800_to_2500_nm": 29}, "structure": {"origin_choice": 2, "cell": {"a": 4.564, "c": 9.932}, "sites": [["La", "2c", 0.25, 0.25, 0.2319], ["Ni", "2a", 0.75, 0.25, 0], ["Bi", "2b", 0.75, 0.25, 0.5], ["Bi", "2c", 0.25, 0.25, 0.8673]], "relaxed_in": "r²SCAN+rVV10", "starting_structure": "a calculated one from the Open Quantum Materials Database"}, "ground_state": {"method": "r²SCAN+rVV10", "program": "dft", "energy_above_hull_meV_per_atom": 25, "magnetic_order": "none"}, "notes_on_the_results": {"notes": ["The free electrons' plasma energy is 4.02 eV (4.7 across c and 2.2 along c). The plasmon is given for light polarised across c, where the crystal conducts best. That polarisation's ε₁ first rises through zero at 2.64 eV, but with an ε₂ of 8.9 that is too damped to count as a plasmon. The lowest zero that is sharp, or has little loss, is the plasmon at 13.70 eV.", "Up to 8 eV, the mean ε₂ of the transitions between bands has local peaks of 15 at 2.0 eV and 12 at 3.8 eV. For light polarised across c, the ε₂ of the transitions between bands is already over 1 at 0.3 eV, the lowest energy that is looked at, so no onset is given. A clear window, in which it stays under 1 just above the plasmon, is looked for only where the plasmon lies under 5 eV.", "At 633 nm, by axis, ε is −2.1 + 15i across c and 10 + 12i along c. Depending on the polarisation, it reflects 52% across c and 40% along c, a contrast of 12 points.", "Between 0.5 and 5 eV, a small sphere of it in water absorbs with its most prominent peak at 2.50 eV, where its cross-section for each volume is 24 μm² per μm³ and ε is −1.9 + 8.7i for the polarisation that absorbs most. By 5 eV that cross-section has risen further, to 56. The sphere's plasmon needs ε₁ near −3.5 and a small ε₂.", "From 1.20 eV to 2.64 eV, ε₁ is negative for one polarisation and positive for another, and that is the widest of several such stretches. But to count as hyperbolic it has to be larger in size than ε₂ in both, and no such range is 0.05 eV wide. Within that stretch it comes nearest at 1.56 eV, where ε is −11 + 12i across c and 8.2 + 8.6i along c."]}, "run_times": {"this_property": ["r²SCAN+rVV10 single point with independent-particle optics (8 atoms, 294 k-points, 147-point k-mesh for the optics, 152 bands, k·p interpolation between the k-points): 99 s on 4 vCPUs (AMD EPYC)."]}}